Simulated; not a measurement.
{"formula": "Sc3ZnGa3", "space_group": "C2/m", "property": "orbital make-up of the electronic states", "method": {"name": "r²SCAN, with Löwdin's projections of the states", "program": "our DFT code", "known_error": "In our tests on 61 crystals, our DFT code and VASP agreed within 0.05 eV on a centre and 1 point on a share nine times in ten, but another choice of orbitals often changes a share by 10 to 60% of itself, and typically moves a centre by 0.1 eV, or by 0.3 for an early metal's d and 0.7 for a metal's p."}, "notes": ["Our DFT code projects the states on free atoms' orbitals, made orthogonal by Löwdin's method, and our own script averages over energy, so counts and shares are approximate.", "A shell's centre is the mean energy of the middle 80% of its filled states, over all its element's atoms, and its marks are the means around their 10% and 90% points. Its count includes its share of the bonds, so a formally empty shell has one too.", "In our tests against measurement (in arXiv:1505.05245 and arXiv:2007.11150), r²SCAN put the d states of Zn and Cd 1.6 to 3.2 eV too high.", "Energies are from the Fermi level, and states are counted down to −17 eV. A shell may have gaps between its marks, so its centre is a mean and needn't be a level. Weight in a distant band can pull a mark far out, and the centre too.", "Densities of states are of both spins, and are converged to about 5%, except beside narrow peaks and in dips. Those at the Fermi level are averaged over about 0.1 eV, so beside a steep edge they take in its tail.", "The rest of the states lies in shells that aren't named, such as most elements' outer s, or in no orbital, as between the atoms. Most metals' empty p shells aren't projected on, so their neighbours' counts and shares take in part of that weight.", "The d shell of Sc is wide enough to take in part of the neighbours' states, so its weight in the filled states and at the Fermi level can be too high."], "caution": "The crystal's structure or ground state is in some doubt; see the notes after the results.", "values": {"filled_shells": {"Sc 3d": {"electrons_per_atom": 1.8, "centre_eV": -1.51, "lower_mark_eV": -5.4, "upper_mark_eV": -0.2}, "Zn 3d": {"electrons_per_atom": 9.9, "centre_eV": -7.66, "lower_mark_eV": -8.0, "upper_mark_eV": -7.3}, "Ga 4s": {"electrons_per_atom": 1.2, "centre_eV": -6.61, "lower_mark_eV": -9.0, "upper_mark_eV": -2.9}, "Ga 4p": {"electrons_per_atom": 2.8, "centre_eV": -2.43, "lower_mark_eV": -6.4, "upper_mark_eV": -0.7}}, "states_at_the_fermi_level_per_eV_per_atom": 0.48, "mean_states_per_eV_per_atom_in_ranges_from_the_fermi_level": {"−1.5 to 0 eV": 0.66, "−0.3 to 0 eV": 0.51, "0 to 0.3 eV": 0.62, "0 to 1.5 eV": 0.59}, "shares_at_the_fermi_level_percent": {"Sc 3d": 72, "Ga 4p": 19, "Ga 4s": 1, "the rest": 7}, "states_at_the_fermi_level_per_eV_per_atom_of_its_element": {"Sc 3d": 0.81, "Zn 3d": 0.015, "Ga 4s": 0.013, "Ga 4p": 0.22}}, "structure": {"cell": {"a": 10.138, "b": 4.14, "c": 13.315, "beta": 109.53}, "sites": [["Sc", "4i", 0.0317, 0, 0.3791], ["Sc", "4i", 0.1012, 0, 0.9216], ["Sc", "4i", 0.2357, 0, 0.2206], ["Zn", "4i", 0.2589, 0, 0.6076], ["Ga", "4i", 0.3715, 0, 0.4506], ["Ga", "4i", 0.3842, 0, 0.9258], ["Ga", "4i", 0.4755, 0, 0.7689]], "relaxed_in": "r²SCAN", "starting_structure": "a calculated one from the Alexandria database"}, "ground_state": {"method": "r²SCAN", "program": "our DFT code", "energy_above_hull_meV_per_atom": 25, "magnetic_order": "ferromagnetic"}, "notes_on_the_results": {"notes": ["Within 1.5 eV of the Fermi level the density of states, per eV and atom and averaged over about 0.1 eV, is highest (0.83) at −0.90 eV. Within 1.5 eV of the Fermi level it is lowest (0.46) at the upper end of that range.", "The remaining notes are on the crystal's structure and ground state.", "DFT often gives a metal weak moments that the real one lacks, so this one's may not be real."]}, "run_times": {"this_property": ["Our DFT code, r²SCAN single point with density of states (14 atoms, 9×9×9 k-mesh, 17×17×17 k-mesh for the density of states, spin-polarised): 6.9 min on 16 vCPUs (AMD EPYC)."]}}